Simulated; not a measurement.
{"formula": "K5AgO2S", "space_group": "P4/mmm", "property": "point defect", "of": {"defect": "Sr on Ag's site"}, "method": {"name": "HSE06 supercell at one k-point, with the atoms held where r²SCAN+rVV10 left them after a search in PBEsol, and corrected for its size", "program": "VASP 6.6.1, with our DFT code for the band gap and the permittivities, and pydefect 0.10.1 for the correction"}, "notes": ["Charges from +1 to −1 were calculated, in a supercell of 54 atoms whose images lie 11.6 Å apart. There, at one mean-value k-point, away from Γ, VASP relaxed nine defect structures with PBEsol, and then, with r²SCAN+rVV10, the best at each charge that the defect held. A relaxation stops, often at its first step in the second functional, once it is predicted to gain under 4 meV more in the first or 8 meV in the second, and that gain is counted. One that runs out of steps may have up to 50 meV left. The size correction (after Kumagai and Oba) uses a static permittivity of 7.2 to 8.4 by axis.", "Only the nearest neighbours are listed, so longer bonds may be left out.", "The remaining notes are on the crystal's structure and ground state.", "r²SCAN+rVV10 puts Cu's and Ag's filled d levels too high, so such a compound's gap is typically 0.6 to 1.1 eV too narrow, and can close."], "caution": "Some of these results are doubtful; see the notes after them.", "structure": {"cell": {"a": 5.166, "c": 9.114}, "sites": [["K", "1a", 0, 0, 0], ["K", "4i", 0, 0.5, 0.2394], ["Ag", "1b", 0, 0, 0.5], ["O", "2g", 0, 0, 0.2803], ["S", "1c", 0.5, 0.5, 0]], "relaxed_in": "r²SCAN+rVV10", "starting_structure": "a calculated one from the Open Quantum Materials Database"}, "values": {"host_band_gap_eV": 2.93, "stable_charges": [1, 0], "transition_levels": [{"charges": "+1/0", "above_valence_band_eV": 2.05, "below_conduction_band_eV": 0.88}]}, "ground_state": {"method": "r²SCAN+rVV10", "program": "our DFT code", "energy_above_hull_meV_per_atom": 33, "magnetic_order": "none"}, "notes_on_the_results": {"notes": ["VASP then ran HSE06 on three of the defect's structures and on the perfect cell, with the atoms held. Those are the states that were stable in r²SCAN or might become so, and the hybrid hasn't tested any other charge. The valence-band top is the perfect cell's highest level, moved by r²SCAN's step from its k-point to the true top, and the gap of 2.9 eV is HSE06's by our DFT code.", "As the Fermi level rises through the gap, the defect's charge goes from +1 to 0. (+1/0) lies 2.05 eV above the valence-band top and 0.88 eV below the conduction-band bottom. No negative state was found to be stable in the gap (though the crossing (0/−1) lies only 0.05 eV inside the conduction band).", "Counting from the valence-band top, the study from r²SCAN+rVV10's energies, in the same gap, has (+1/0) at 1.91 eV.", "At a charge of +1, it has 2 O at 2.25 Å, where Ag had 2 O at 2.00 Å, and lies 1.5 Å off the site, and 2 K atoms have moved 0.8 Å away from the defect's site. At a charge of 0, with one unpaired electron and 36% of the atoms' spin on one Sr, one Ag and two O, it has 2 O at 2.27 Å, where Ag had 2 O at 2.00 Å, and lies 1.3 Å off the site, and 2 K atoms have moved 0.7 Å away from the defect's site.", "At a charge of −1 the extra electrons spread widely from each of the search's usual starting structures that settled in PBEsol, whose conduction band lies too low. So two distorted starting structures were relaxed again at a k-point where that band lies 0.15 eV higher. The lowest structure that kept those electrons localised was relaxed in r²SCAN+rVV10 at the usual k-point, and kept them there too.", "HSE06 often makes so wide a gap too narrow, by a few tenths of an eV or, in the widest, by over 2 eV, so levels may lie further from one edge or both than is given, and one just inside the true gap may be missed."], "on_the_method": {"known_error": "Twenty donors' levels were 0.13 eV from measured ones on average, but the eight deeper than 0.1 eV were 0.3 off and the worst 1.2."}}, "run_times": {"this_property": ["Our DFT code, r²SCAN single point, 2 runs (9 atoms): 5 s (75 k-points) and 7 s (150 k-points) on 4 vCPUs.", "Our DFT code, r²SCAN single point with band energies, 3 runs (9 atoms): from 5 s (75 k-points, bands at 22 k-points) to 15 s (75 k-points, bands at 45 k-points) on 4 vCPUs (Intel Xeon), summing to 34 s.", "Our DFT code, HSE06 single point with band energies (9 atoms, 75 k-points, bands at 3 k-points): 51 s on 16 vCPUs (Intel Xeon).", "Our DFT code, r²SCAN DFPT Γ-point phonons, permittivity and Born charges with their ground state (9 atoms, 64 k-points, further k-points of its own for the field's response): 59 s on 4 vCPUs (Intel Xeon Platinum 8488C).", "pydefect, finite-size charge corrections, 12 runs: 2 to 4 s each on 4 vCPUs (AMD EPYC), summing to 30 s.", "Its runs, timed or not, include those on the perfect crystal, and the semilocal search for the defect's structures."]}}